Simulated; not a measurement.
{"material": "amorphous SiO₂/largely crystalline HfO₂ with an oxide layer of 75% Al and 25% Ac", "family": "dipole layers between amorphous silica and largely crystalline hafnia", "design": {"dopant": "Ac", "codopant": "Al", "share": 75}, "added_cations_1e14_per_cm2": {"Ac": 1.81, "Al": 5.44}, "method": "Learned potentials made this structure. NEP89 quenched the two films, and PET-MAD relaxed them, and then, with every mass set to 25 u, melted the middle of the stack at 5000 K, held it at 3200 K for 4.5 ps, cooled it to 1400 K in 9 ps and then to 100 K, and relaxed it. r²SCAN at 500 eV (PAW, Γ point, dipole correction) then relaxed it for up to 12 steps, towards 0.12 eV/Å. Atoms tagged 0 stayed where the potentials put them, and those tagged 2 moved as one body. The undoped stacks' and crystalline oxides' values were calculated beforehand in the DFT code, with the same PAW files. A threshold shift is the vacuum step of a blank, which is the same stack with a layer of HfO₂, less this stack's.", "check_against_measurements": "This method missed its check: for six elements, differences between mean shifts were 0.32 V off, where 0.25 was allowed and predicting no change gives 0.44. That supports a large change's direction, and not its size. The other quantities are unchecked. No measured shift was compared for Ac. Measured with Al alone, in other stacks: +40 mV for each 10¹⁴/cm² (Suarez-Segovia et al., IEEE Electron Device Letters), and +0.12 V for 0.56 nm of its oxide (Zheng et al., IEEE Transactions on Electron Devices, 2022).", "limits": "There is no silicon channel, gate metal or fixed charge, and the layer was put at the interface by hand. The potentials have no explicit long-range electrostatics. PET-MAD's energies favour large dipoles more than r²SCAN's do, so it probably exaggerates differences between layers. The slab's free faces can set its gap. The melt's height is fixed by an assumed volume for each oxide, which the added thickness mostly repeats.", "note": "This is one small glass. Its step scatters from glass to glass by 0.6 to 1.2 V, depending on the layer, so only the mean of many is a prediction. A state's shares are as the DFT code divides it among the atoms, and another division would give other shares.", "zero_of_the_shifts": "The blank only adds HfO₂ to HfO₂, which should shift nothing, yet its vacuum step lies 0.26 ± 0.05 V from that of the stack with no layer, for an unknown cause. So the zero of these shifts is unsure by about that much, and those from the blank were mostly more negative than the measured ones. This layer's mean shift is negative from the blank and positive from the stack with no layer, so the calculation doesn't show which way it moves a threshold.", "threshold_shift_of_all_cells_V": {"mean": -0.082, "standard_error": 0.082, "cells": 128, "mean_from_the_stack_with_no_layer": 0.183}, "r2SCAN": {"vacuum_step_hafnia_less_silica_eV": -1.269, "slab_gap_eV": 3.898, "highest_filled_state_shares": {"O": 0.93, "Si": 0.01, "Hf": 0.01, "Ac": 0.03, "Al": 0.02}, "lowest_empty_state_shares": {"O": 0.4, "Si": 0.0, "Hf": 0.6, "Ac": 0.0, "Al": 0.0}, "threshold_shift_V": -0.339, "largest_force_left_eV_per_angstrom": 0.456, "dopants": {"Ac": {"effective_coordination_number": 5.27, "oxygen_bond_angstrom": 2.538, "share_of_its_oxygens_on_Si": 0.46, "share_of_its_oxygens_on_Hf": 0.38}, "Al": {"effective_coordination_number": 3.82, "oxygen_bond_angstrom": 1.763, "share_of_its_oxygens_on_Si": 0.65, "share_of_its_oxygens_on_Hf": 0.2}}, "Si_O_Si_bridges": 40, "oxygens_on_one_Si": 16, "O_O_bonds": 0}, "structure_from_the_learned_potentials": {"cell_angstrom": [10.5, 10.5, 29.0], "elements": "O O O Si O Si O Si O O O Si Si O Si O Si O O Si O O O Si Si O O O Si Si O Si O Si O Si O Si O Si O O Si O Si O O O O Si O O O O O O O O O O Si O Si O Si O O O O O Si O Hf Hf O Hf O O O O O O Hf O Hf Hf O Hf O Hf O O O O O Hf Hf Hf O O Hf O Hf O O O O Hf Hf O O O Hf O O O Hf O O Hf O O O Hf O O O O O O Hf O Hf O O O Hf O O Hf O O Hf O O O Ac O O O O O O Al Ac Al O O Al Al O Al O Al", "tags": "11101001101000111110100100000011100101010110010010110101001111001000111022211212212212111122111211121212112121212212112221222121211121221212122111111111111111111111", "positions_angstrom": [[2.847, 5.704, 10.174], [5.898, 4.334, 16.123], [4.475, 0.262, 9.973], [3.048, 6.274, 8.673], [5.871, 6.409, 10.291], [3.704, 4.766, 6.208], [3.866, 1.414, 7.718], [1.63, 9.195, 12.336], [0.31, 8.251, 12.332], [5.513, 8.206, 5.593], [6.736, 5.298, 12.271], [8.765, 9.824, 6.526], [5.03, 0.634, 8.535], [2.208, 0.648, 5.769], [10.151, 5.648, 15.181], [6.644, 0.353, 11.384], [5.667, 7.519, 9.138], [9.14, 6.555, 11.351], [8.587, 1.831, 10.036], [8.962, 6.721, 6.717], [2.379, 3.173, 10.386], [8.94, 5.704, 7.996], [10.147, 10.12, 5.681], [3.375, 4.357, 10.935], [7.987, 1.631, 8.512], [7.657, 6.452, 5.746], [0.04, 3.918, 9.154], [5.44, 9.821, 7.643], [5.764, 9.775, 6.036], [8.961, 4.293, 8.793], [4.782, 9.019, 11.946], [5.503, 9.854, 10.839], [0.79, 1.15, 9.484], [3.611, 1.467, 6.118], [2.461, 5.691, 5.605], [6.367, 4.928, 10.715], [8.666, 0.412, 7.715], [7.674, 10.306, 12.52], [1.766, 6.825, 7.851], [0.834, 9.96, 9.467], [6.324, 6.992, 7.79], [7.7, 4.469, 9.893], [2.97, 2.029, 15.138], [6.371, 1.542, 8.585], [6.106, 6.777, 6.185], [8.236, 8.85, 12.067], [8.414, 3.063, 7.863], [5.112, 5.533, 5.782], [1.896, 9.478, 10.66], [1.471, 6.856, 6.242], [6.276, 8.842, 9.802], [9.989, 9.064, 9.978], [4.819, 0.511, 5.441], [3.288, 4.73, 12.515], [8.879, 8.308, 7.122], [8.497, 3.526, 12.285], [3.632, 4.993, 7.828], [3.628, 3.132, 5.795], [4.98, 4.044, 10.627], [0.168, 2.486, 11.567], [9.545, 8.139, 11.347], [6.917, 10.303, 13.902], [1.202, 9.896, 6.188], [1.726, 8.403, 5.708], [9.004, 2.222, 11.547], [1.096, 9.805, 7.792], [4.09, 7.516, 8.871], [7.354, 10.024, 5.709], [8.899, 0.879, 12.436], [1.306, 0.125, 12.964], [0.869, 2.679, 10.045], [10.402, 6.494, 5.975], [4.259, 9.449, 23.125], [9.516, 9.444, 23.137], [5.406, 0.696, 23.559], [3.404, 9.413, 19.48], [1.981, 2.651, 18.054], [0.48, 2.444, 21.74], [0.963, 5.297, 14.309], [5.731, 5.948, 21.74], [5.402, 4.199, 23.554], [4.446, 5.914, 17.651], [4.255, 5.946, 23.124], [8.262, 2.444, 21.554], [5.953, 0.661, 18.192], [1.597, 0.696, 22.022], [7.125, 4.201, 19.937], [0.718, 7.727, 17.539], [4.79, 2.397, 17.975], [8.401, 5.935, 19.51], [0.483, 9.446, 21.742], [8.257, 5.948, 21.553], [1.96, 0.437, 19.423], [9.648, 7.468, 19.077], [4.451, 0.673, 19.789], [1.592, 7.695, 22.018], [5.91, 4.156, 18.208], [3.4, 2.454, 19.45], [4.278, 1.251, 14.682], [2.966, 0.701, 23.498], [0.826, 0.858, 17.757], [0.159, 7.69, 23.552], [3.099, 5.948, 19.361], [5.402, 7.696, 23.556], [4.374, 4.273, 19.61], [7.21, 0.753, 19.85], [8.22, 0.696, 23.516], [5.939, 7.729, 18.339], [4.256, 2.446, 23.127], [2.63, 8.366, 13.357], [3.005, 5.942, 21.535], [9.629, 4.282, 19.407], [1.593, 4.194, 22.02], [3.011, 9.457, 21.537], [3.242, 3.732, 15.496], [5.737, 9.449, 21.745], [8.623, 2.35, 19.45], [1.83, 4.295, 19.927], [2.962, 4.197, 23.493], [9.514, 2.442, 23.137], [0.477, 5.943, 21.737], [7.177, 7.673, 19.97], [8.217, 7.697, 23.51], [6.847, 4.197, 22.036], [0.159, 4.193, 23.555], [10.34, 9.574, 17.755], [3.009, 2.444, 21.536], [4.485, 7.57, 19.701], [2.963, 7.698, 23.488], [2.274, 8.444, 16.57], [8.789, 9.408, 19.355], [9.96, 4.556, 16.402], [9.511, 5.942, 23.136], [7.332, 2.6, 17.934], [8.216, 4.195, 23.51], [8.266, 9.454, 21.554], [0.611, 4.094, 18.076], [0.163, 0.693, 23.557], [1.938, 7.823, 19.644], [6.851, 0.697, 22.039], [7.082, 6.005, 18.006], [5.736, 2.446, 21.746], [6.846, 7.697, 22.037], [3.712, 6.339, 14.922], [8.845, 5.491, 14.201], [9.75, 0.68, 19.624], [5.085, 7.098, 13.027], [10.261, 7.07, 15.955], [7.297, 9.314, 18.054], [4.793, 8.838, 14.99], [2.05, 2.582, 13.817], [1.63, 5.845, 17.857], [1.989, 1.137, 16.071], [4.329, 5.113, 16.033], [8.055, 2.772, 15.525], [5.502, 10.479, 14.957], [9.919, 1.981, 14.588], [4.754, 9.425, 17.945], [0.604, 1.602, 13.429], [2.361, 4.387, 13.987], [6.394, 0.764, 16.262], [3.157, 8.15, 15.099], [9.94, 2.298, 17.705], [8.529, 5.313, 12.49]]}, "structure_after_r2SCAN": {"cell_angstrom": [10.5, 10.5, 29.0], "elements": "O O O Si O Si O Si O O O Si Si O Si O Si O O Si O O O Si Si O O O Si Si O Si O Si O Si O Si O Si O O Si O Si O O O O Si O O O O O O O O O O Si O Si O Si O O O O O Si O Hf Hf O Hf O O O O O O Hf O Hf Hf O Hf O Hf O O O O O Hf Hf Hf O O Hf O Hf O O O O Hf Hf O O O Hf O O O Hf O O Hf O O O Hf O O O O O O Hf O Hf O O O Hf O O Hf O O Hf O O O Ac O O O O O O Al Ac Al O O Al Al O Al O Al", "tags": "11101001101000111110100100000011100101010110010010110101001111001000111022211212212212111122111211121212112121212212112221222121211121221212122111111111111111111111", "positions_angstrom": [[2.778, 5.668, 10.123], [6.089, 4.775, 15.652], [4.507, 0.182, 9.978], [3.048, 6.274, 8.673], [5.959, 6.424, 10.258], [3.704, 4.766, 6.208], [3.866, 1.414, 7.718], [1.632, 9.3, 12.236], [0.498, 8.118, 12.125], [5.513, 8.206, 5.593], [6.827, 5.259, 12.209], [8.765, 9.824, 6.526], [5.03, 0.634, 8.535], [2.208, 0.648, 5.769], [10.289, 6.07, 14.802], [6.62, 0.311, 11.4], [5.674, 7.52, 9.139], [9.167, 6.64, 11.058], [8.58, 1.815, 10.055], [8.962, 6.721, 6.717], [2.441, 3.135, 10.244], [8.94, 5.704, 7.996], [10.147, 10.12, 5.681], [3.435, 4.335, 10.792], [7.987, 1.631, 8.512], [7.657, 6.452, 5.746], [0.04, 3.918, 9.154], [5.44, 9.821, 7.643], [5.764, 9.775, 6.036], [8.961, 4.293, 8.793], [5.031, 8.742, 11.95], [5.53, 9.744, 10.835], [0.784, 1.203, 9.364], [3.611, 1.467, 6.118], [2.461, 5.691, 5.605], [6.363, 4.943, 10.674], [8.666, 0.412, 7.715], [7.742, 10.319, 12.445], [1.766, 6.825, 7.851], [0.887, 10.035, 9.419], [6.324, 6.992, 7.79], [7.755, 4.45, 9.926], [3.184, 2.17, 14.85], [6.371, 1.542, 8.585], [6.106, 6.777, 6.185], [8.439, 8.921, 12.001], [8.414, 3.063, 7.863], [5.112, 5.533, 5.782], [1.967, 9.602, 10.584], [1.471, 6.856, 6.242], [6.352, 8.851, 9.727], [10.048, 9.153, 9.892], [4.819, 0.511, 5.441], [3.389, 4.621, 12.344], [8.879, 8.308, 7.122], [8.735, 3.655, 12.263], [3.632, 4.993, 7.828], [3.628, 3.132, 5.795], [5.029, 4.032, 10.434], [0.223, 2.464, 11.49], [9.686, 8.175, 11.192], [7.028, 9.965, 13.825], [1.202, 9.896, 6.188], [1.726, 8.403, 5.708], [9.057, 2.284, 11.519], [1.096, 9.805, 7.792], [4.09, 7.516, 8.871], [7.354, 10.024, 5.709], [8.729, 1.087, 12.557], [0.903, 0.142, 12.72], [0.915, 2.696, 9.97], [10.402, 6.494, 5.975], [4.456, 9.934, 22.647], [9.713, 9.929, 22.659], [5.602, 1.181, 23.081], [3.521, 9.89, 18.963], [2.07, 3.119, 17.593], [0.676, 2.929, 21.262], [1.028, 5.396, 14.003], [5.928, 6.433, 21.262], [5.599, 4.684, 23.076], [4.484, 6.124, 17.192], [4.452, 6.431, 22.646], [8.458, 2.929, 21.076], [6.11, 1.24, 17.787], [1.794, 1.181, 21.544], [7.271, 4.718, 19.456], [0.878, 8.171, 17.106], [4.893, 2.907, 17.479], [8.521, 6.425, 19.021], [0.679, 9.931, 21.264], [8.454, 6.433, 21.075], [2.077, 0.941, 19.052], [9.81, 7.911, 18.605], [4.582, 1.184, 19.317], [1.788, 8.18, 21.54], [6.016, 4.663, 17.778], [3.516, 2.94, 18.978], [4.448, 1.346, 14.345], [3.162, 1.186, 23.02], [0.892, 1.337, 17.397], [0.356, 8.176, 23.074], [3.256, 6.405, 18.886], [5.598, 8.182, 23.077], [4.542, 4.716, 19.24], [7.373, 1.22, 19.406], [8.417, 1.182, 23.037], [6.126, 8.306, 17.809], [4.453, 2.931, 22.649], [2.684, 8.871, 13.361], [3.201, 6.428, 21.057], [9.765, 4.78, 19.03], [1.79, 4.679, 21.542], [3.207, 9.942, 21.059], [3.407, 3.9, 15.125], [5.934, 9.934, 21.267], [8.767, 2.848, 19.0], [1.996, 4.749, 19.458], [3.159, 4.682, 23.015], [9.71, 2.927, 22.659], [0.674, 6.428, 21.259], [7.341, 8.188, 19.473], [8.413, 8.182, 23.032], [7.044, 4.682, 21.558], [0.355, 4.678, 23.076], [10.499, 10.01, 17.324], [3.206, 2.929, 21.058], [4.631, 8.052, 19.105], [3.159, 8.183, 23.009], [2.602, 8.766, 16.398], [8.954, 9.867, 18.886], [9.964, 5.127, 16.105], [9.708, 6.427, 22.658], [7.419, 3.063, 17.538], [8.412, 4.68, 23.032], [8.462, 9.939, 21.076], [0.72, 4.577, 17.686], [0.36, 1.178, 23.079], [2.089, 8.274, 19.253], [7.048, 1.182, 21.561], [7.176, 6.531, 17.507], [5.933, 2.931, 21.268], [7.043, 8.182, 21.559], [4.007, 6.678, 14.532], [8.939, 5.985, 13.848], [9.887, 1.158, 19.143], [6.224, 7.456, 13.445], [10.57, 7.54, 15.411], [7.504, 9.812, 17.55], [5.086, 9.015, 15.096], [2.188, 2.588, 13.553], [1.732, 6.3, 17.437], [2.271, 1.307, 15.856], [4.441, 5.353, 15.563], [8.213, 3.158, 15.155], [5.684, 10.67, 14.807], [10.172, 2.192, 14.574], [4.96, 10.02, 17.523], [0.689, 1.69, 13.333], [2.376, 4.405, 13.686], [6.626, 1.219, 15.832], [3.415, 8.382, 14.862], [10.042, 2.826, 17.323], [8.63, 5.414, 12.203]]}, "run_times": ["melt and quench of 2 cells with the learned potential PET-MAD, 64 runs (164 atoms): 2,962 to 7,570 s each on 4 vCPUs (AMD EPYC).", "r²SCAN relaxation, 128 runs (164 atoms): 256 to 1,338 s each on 16 vCPUs (AMD EPYC, Intel Xeon).", "HSE06 single point, 4 runs (164 atoms): 573 to 1,251 s each on 16 vCPUs (AMD EPYC, Intel Xeon)."]}